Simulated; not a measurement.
{"formula": "MgAuZn2", "space_group": "I-4m2", "property": "Bader charges", "method": {"name": "r²SCAN, with Bader's analysis of the density", "program": "our DFT code", "known_error": "In our tests on over 100 crystals, our DFT code's and VASP's mean charges of an element differed by 0.01 e in the median, and by about 0.3 e at most, in perchlorates, where our DFT code's match a calculation with all the electrons."}, "notes": ["Sites are numbered by element in the order of the structure's list, and are given only where an element's atoms differ by 0.05 e or more.", "A Bader charge is not an oxidation state: in a salt it's usually smaller, and in an alloy it also counts how the atoms share the space.", "Our own script averages the atoms' charges, and gives any maximum of the density on a bond between two like atoms of a non-metal or metalloid to those atoms.", "Electrons between the atoms, as in an electride, count as an atom's unless the density has a maximum there.", "The values leave out spin–orbit coupling."], "values": {"mean_charges_e": {"Mg": 1.61, "Au": -1.49, "Zn": -0.06}, "charges_of_unlike_sites_e": {"Zn1": -0.01, "Zn2": -0.1}, "mean_basin_volumes_Å3": {"Mg": 5.6, "Au": 26.1, "Zn": 15.9}}, "structure": {"cell": {"a": 4.091, "c": 7.595}, "sites": [["Mg", "2a", 0, 0, 0], ["Au", "2c", 0, 0.5, 0.25], ["Zn", "2b", 0, 0, 0.5], ["Zn", "2d", 0, 0.5, 0.75]], "relaxed_in": "r²SCAN", "starting_structure": "a calculated one from the Alexandria database"}, "ground_state": {"method": "r²SCAN", "program": "our DFT code", "energy_above_hull_meV_per_atom": 60, "magnetic_order": "none"}, "run_times": {"this_property": ["Our DFT code, r²SCAN single point with Bader charges (4 atoms, 3,456 k-points): 45 s on 4 vCPUs (Intel Xeon)."]}}